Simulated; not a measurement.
{"formula": "MgS2O6·6H2O", "space_group": "P-1", "property": "refractive index and optical absorption", "method": {"name": "r²SCAN+rVV10 by independent particles, moved to HSE06's gap, without excitons, local fields, phonons or spin–orbit coupling", "program": "dft", "known_error": "In our tests on three crystals of molecules or rare-gas atoms the refractive index was 6 to 9% too high, partly because their relaxed cells are denser than the measured ones."}, "notes": ["The onsets rest on HSE06's gap, which is too narrow in such crystals, and leave out excitons, which lower a real edge and so take back much of that error, or reverse it. In our two tests, that gap lay 0.3 and 0.4 eV above the measured edge of absorption.", "Coordinates of k are in the reciprocal axes of the conventional cell.", "The remaining notes are on the crystal's structure and ground state.", "In a crystal of molecules, the gap in r²SCAN+rVV10 was typically 35 to 45% narrower than by G₀W₀ in our tests."], "structure": {"cell": {"a": 6.362, "b": 6.75, "c": 6.672, "alpha": 101.43, "beta": 95.63, "gamma": 94.6}, "sites": [["Mg", "1a", 0, 0, 0], ["H", "2i", 0.0741, 0.4096, 0.1752], ["H", "2i", 0.1687, 0.6649, 0.8356], ["H", "2i", 0.1969, 0.8438, 0.3007], ["H", "2i", 0.1964, 0.0763, 0.3944], ["H", "2i", 0.3004, 0.1431, 0.8066], ["H", "2i", 0.4018, 0.1576, 0.0308], ["S", "2i", 0.4933, 0.4546, 0.6455], ["O", "2i", 0.0347, 0.7018, 0.8837], ["O", "2i", 0.1325, 0.9662, 0.2834], ["O", "2i", 0.2963, 0.0778, 0.9239], ["O", "2i", 0.2936, 0.5982, 0.2994], ["O", "2i", 0.3291, 0.2831, 0.6026], ["O", "2i", 0.4365, 0.6335, 0.7832]], "relaxed_in": "r²SCAN+rVV10", "starting_structure": "a measured one from the Crystallography Open Database"}, "values": {"refractive_index_at_long_wavelengths": 1.49, "electronic_permittivity": 2.23, "refractive_index_at_589_nm": 1.5, "refractive_index_at_589_nm_by_polarisation": {"at 42° from c": 1.49, "at 39° from b": 1.5, "at 51° from b": 1.52}, "birefringence_at_long_wavelengths": 0.026, "birefringence_at_589_nm": 0.024, "abbe_number": 64, "onset_of_direct_absorption_at_1_per_μm_eV": 7.38, "onset_above_band_gap_eV": 0.08, "onset_of_direct_absorption_at_10_per_μm_eV": 7.42, "direct_absorption_at_589_nm_per_μm": 0, "efficiency_of_an_ideal_solar_cell_0.5_μm_thick_by_direct_absorption_percent": 0.0}, "ground_state": {"method": "r²SCAN+rVV10", "program": "dft", "energy_above_hull_meV_per_atom": 32, "magnetic_order": "none"}, "notes_on_the_results": {"notes": ["Every transition is moved up by 1.11 eV, which makes the least direct gap 7.38 eV, as in HSE06. The band gap in HSE06 is 7.30 eV, and without phonons nothing is absorbed between the two.", "The transition across r²SCAN+rVV10's least direct gap, at a point near k = (0.04, 0.16, −0.36), is allowed: its Kane energy 2|p|²/m is 2.95 eV, as a mean over polarisations.", "Some polarisation reaches 1 per μm at 7.38 eV, and at 7.87 eV all of them do, a spread of 0.49 eV. The first polarisation lies at 17° from c and the last at 44° from b, 89° apart.", "Up to 14 eV, the mean ε₂, smoothed by 0.1 eV, has peaks of 1.7 at 7.8 eV, 2.0 at 9.2 eV, 2.3 at 10.1 eV and 1.7 at 12.6 eV."]}, "run_times": {"this_property": ["HSE06 single point with band energies (27 atoms, 3×3×3 k-mesh, bands at 9 k-points): 21 s on 16 vCPUs (AMD EPYC).", "r²SCAN+rVV10 single point with independent-particle optics (27 atoms, 80 k-points, 124 bands, k·p interpolation between the k-points): 27 s on 16 vCPUs (AMD EPYC).", "r²SCAN+rVV10 single point with independent-particle optics (27 atoms, 80 k-points, 1 k-point for the optics, 49 empty bands): 17 s on 16 vCPUs (AMD EPYC).", "Together these used 17 vCPU-minutes."]}}